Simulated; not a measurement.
{"formula": "Pd2Au3In", "space_group": "Fddd", "property": "Bader charges", "method": {"name": "r²SCAN, with Bader's analysis of the density", "program": "our DFT code", "known_error": "In our tests on over 100 crystals, our DFT code's and VASP's mean charges of an element differed by 0.01 e in the median, and by about 0.3 e at most, in perchlorates, where our DFT code's match a calculation with all the electrons."}, "notes": ["A Bader charge is not an oxidation state: in a salt it's usually smaller, and in an alloy it also counts how the atoms share the space.", "Our own script averages the atoms' charges, and gives any maximum of the density on a bond between two like atoms of a non-metal or metalloid to those atoms.", "Electrons between the atoms, as in an electride, count as an atom's unless the density has a maximum there.", "The values leave out spin–orbit coupling."], "values": {"mean_charges_e": {"Pd": -0.14, "Au": -0.2, "In": 0.9}, "mean_basin_volumes_Å3": {"Pd": 16.4, "Au": 18.1, "In": 14.9}}, "structure": {"origin_choice": 2, "cell": {"a": 5.819, "b": 8.067, "c": 17.35}, "sites": [["Pd", "16g", 0.125, 0.125, 0.4571], ["Au", "8a", 0.125, 0.125, 0.125], ["Au", "16g", 0.125, 0.125, 0.2907], ["In", "8b", 0.125, 0.125, 0.625]], "relaxed_in": "r²SCAN", "starting_structure": "a calculated one from the Alexandria database"}, "ground_state": {"method": "r²SCAN", "program": "our DFT code", "energy_above_hull_meV_per_atom": 44, "magnetic_order": "none"}, "run_times": {"this_property": ["Our DFT code, r²SCAN single point with Bader charges (12 atoms, 432 k-points): 74 s on 4 vCPUs (Intel Xeon)."]}}